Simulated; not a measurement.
{"material": "amorphous Al₇₆Si₁₄Sr₁₀ oxide", "family": "amorphous high-κ oxides", "design": {"base": "Al", "second": "Si", "second_percent": 14, "third": "Sr", "third_percent": 10, "fourth": null, "fourth_percent": 0, "nitrogen": 0}, "nominal_atomic_percent": {"Al": 30.16, "O": 60.32, "Si": 5.56, "Sr": 3.97}, "method": "One cell of this glass, which learned potentials quenched from the melt and DFT then relaxed. One cell's values scatter about the glass's. Springs kept the hot anions from pairing. So fast a quench leaves more disorder than a real glass has, and the composition may really crystallise or unmix. VASP then calculated the cells in r²SCAN+rVV10 at one k-point, without spin. A cell counts as relaxed if no force is over 0.15 eV/Å. A learned potential proposes how the ions follow a strain or a field, and directions in which it slides are pinned. That can leave one cell's modulus a fifth too high. The moduli are Voigt's averages, an upper bound. Neighbours are counted within 1.32 times the cation's usual distance to its three nearest anions, and their means are over the cations. The mean bond length averages each kind of bond's median. The formation energy is from the elements' crystals and molecules, whose runs had their own cutoff and k-meshes, with no correction. The electrons' responses are plain r²SCAN's. The spectrum is of independent electrons on a finer mesh, with the empty bands raised by HSE06's shift. Tauc's line is fitted where α is 30,000 to 200,000 per cm, and no gap is given where it ends well below the cells' lowest transitions. The index is at 633 nm, from ε∞ in a finite field, with that spectrum's dispersion.", "check_against_measurements": {"summary": "Against measurements on dense films and bulk glasses of oxides and oxynitrides, this method's mean error, and its root-mean-square error in a change, were: density 1% low and 5% (45 cases); Young's modulus 18% low and 21% (29 cases); index 1% high and 3% (34 cases); dielectric constant κ 3% low and 37% (76 cases); Tauc gap 13% low and 23% (31 cases, and 1 with no value). Over amorphous materials of all sorts, they were 1% high and 2% for 50 bond lengths, and 1% high and 13% for 53 coordination numbers. No formation energy or thermal conductivity was compared.", "properties": {"density": {"bar": "met", "least_change_taken_as_resolved": "12%"}, "Young's modulus": {"bar": "missed, with an error in a change of 21% (23% among films), against a bar of 11% and 64% for predicting no change", "least_change_taken_as_resolved": "26%"}, "refractive index": {"bar": "missed, with an error in a change of 4.1% among films, against a bar of 3.5% and 19% for predicting no change", "least_change_taken_as_resolved": "7%"}, "dielectric constant κ": {"bar": "missed, with an error in a change of 37% (45% among films), against a bar of 15% and 90% for predicting no change", "least_change_taken_as_resolved": "57%"}, "Tauc gap": {"bar": "missed, with an error in a change of 23%, against a bar of 9% and 39% for predicting no change", "least_change_taken_as_resolved": "26%"}, "mean bond length": {"bar": "missed, with an error in a change of 2.7% among films, against a bar of 2% and 22% for predicting no change", "least_change_taken_as_resolved": "4%"}, "mean coordination number": {"bar": "missed, with an error in a change of 13% (15% among films), against a bar of 10% and 69% for predicting no change", "least_change_taken_as_resolved": "17%"}}}, "atoms_in_the_cell": {"Al": 30, "O": 61, "Si": 6, "Sr": 4}, "density_g_per_cm3": 3.215, "youngs_modulus_gpa": 142.635, "mean_coordination": 4.65, "mean_bond_length_angstrom": 1.893, "formation_energy_ev_per_atom": -3.201, "static_dielectric_constant": 7.896, "refractive_index": 1.654, "tauc_gap_ev": 5.66, "bulk_modulus_gpa": 107.836, "shear_modulus_gpa": 55.736, "electronic_dielectric_constant": 2.696, "hse06_gap_between_levels_at_gamma_ev": 5.619, "failures": [], "structure_from_the_learned_potential": {"cubic_cell_side_angstrom": 10.598, "positions_angstrom": {"Al": [[1.8, 9.771, 1.329], [6.792, 4.685, 5.674], [6.595, 8.432, 0.214], [3.719, 5.005, 5.539], [7.816, 7.572, 6.329], [1.279, 7.931, 9.541], [2.299, 1.66, 0.202], [1.312, 4.963, 0.339], [1.463, 10.275, 4.766], [0.6, 2.437, 8.83], [7.875, 9.039, 8.395], [8.608, 4.228, 3.119], [6.345, 2.23, 4.077], [8.619, 2.175, 8.837], [3.961, 0.13, 6.314], [10.492, 8.893, 6.963], [9.669, 10.111, 10.173], [9.753, 5.967, 5.521], [3.104, 2.622, 4.499], [1.46, 4.671, 3.605], [10.564, 6.686, 2.758], [9.437, 9.784, 3.05], [7.195, 3.445, 0.387], [6.806, 9.817, 5.22], [3.226, 2.825, 7.84], [0.361, 1.817, 2.689], [6.588, 5.98, 1.351], [2.559, 7.611, 6.641], [2.508, 7.959, 3.535], [3.586, 7.086, 0.616]], "O": [[9.388, 5.728, 3.724], [1.286, 8.07, 7.766], [6.256, 9.881, 1.29], [7.043, 1.691, 0.376], [1.363, 6.6, 3.861], [5.09, 10.122, 5.161], [6.832, 1.384, 5.599], [8.16, 9.991, 4.165], [2.273, 8.66, 5.291], [0.346, 10.325, 6.147], [0.066, 0.367, 3.698], [5.681, 4.463, 0.446], [7.83, 4.533, 1.592], [9.839, 2.623, 7.648], [0.511, 4.482, 5.233], [1.065, 3.317, 10.392], [3.158, 5.302, 0.383], [4.661, 2.247, 3.853], [4.188, 3.784, 8.949], [6.869, 1.235, 2.814], [9.879, 1.211, 9.668], [2.186, 9.738, 3.132], [6.341, 3.589, 6.9], [0.655, 9.263, 10.571], [2.278, 1.636, 8.924], [5.273, 7.221, 0.851], [8.043, 5.778, 5.99], [7.563, 9.482, 6.75], [7.621, 7.349, 8.057], [3.685, 9.847, 7.831], [5.332, 5.676, 5.354], [7.164, 1.392, 8.196], [1.579, 3.692, 7.768], [2.399, 5.824, 6.428], [7.68, 7.042, 0.461], [3.461, 3.385, 6.14], [7.303, 3.711, 4.284], [3.724, 2.66, 0.639], [4.699, 1.529, 7.302], [5.604, 8.832, 9.285], [9.597, 7.757, 5.881], [7.882, 9.604, 10.038], [9.571, 2.798, 3.056], [6.405, 6.174, 3.072], [1.057, 0.992, 1.306], [3.136, 7.918, 9.671], [2.707, 0.92, 5.284], [10.178, 8.326, 2.525], [1.63, 2.779, 3.464], [4.209, 7.549, 3.795], [0.728, 6.355, 10.058], [10.438, 5.691, 7.225], [3.192, 0.041, 0.573], [2.451, 7.897, 1.636], [8.122, 3.668, 9.57], [6.598, 7.924, 5.031], [0.69, 5.162, 1.979], [3.173, 4.572, 3.97], [9.668, 9.232, 8.476], [8.916, 10.597, 1.495], [4.175, 7.421, 7.31]], "Si": [[6.263, 2.006, 7.011], [5.606, 6.926, 4.209], [4.235, 8.476, 8.505], [7.352, 0.505, 1.474], [4.175, 4.039, 10.53], [1.08, 4.824, 6.748]], "Sr": [[9.409, 1.484, 5.515], [4.461, 0.011, 2.816], [5.062, 0.652, 9.736], [8.972, 5.875, 9.26]]}}, "structure_relaxed_by_dft": {"cubic_cell_side_angstrom": 10.598, "positions_angstrom": {"Al": [[1.805, 9.774, 1.332], [6.793, 4.69, 5.674], [6.588, 8.433, 0.215], [3.721, 4.999, 5.544], [7.821, 7.573, 6.322], [1.274, 7.939, 9.539], [2.299, 1.658, 0.202], [1.315, 4.961, 0.334], [1.456, 10.275, 4.768], [0.602, 2.433, 8.829], [7.873, 9.04, 8.396], [8.611, 4.226, 3.121], [6.348, 2.234, 4.07], [8.621, 2.173, 8.838], [3.952, 0.133, 6.319], [10.498, 8.892, 6.971], [9.668, 10.108, 10.18], [9.759, 5.971, 5.517], [3.102, 2.625, 4.497], [1.462, 4.67, 3.601], [10.565, 6.682, 2.753], [9.433, 9.785, 3.049], [7.207, 3.451, 0.388], [6.805, 9.823, 5.225], [3.231, 2.823, 7.841], [0.356, 1.815, 2.692], [6.586, 5.982, 1.353], [2.555, 7.605, 6.637], [2.5, 7.962, 3.533], [3.582, 7.085, 0.616]], "O": [[9.395, 5.723, 3.722], [1.293, 8.07, 7.767], [6.257, 9.883, 1.291], [7.057, 1.694, 0.357], [1.362, 6.596, 3.855], [5.089, 10.119, 5.177], [6.829, 1.381, 5.591], [8.136, 9.988, 4.139], [2.25, 8.65, 5.288], [0.338, 10.328, 6.153], [0.06, 0.364, 3.702], [5.689, 4.468, 0.446], [7.838, 4.541, 1.595], [9.842, 2.62, 7.644], [0.511, 4.49, 5.229], [1.066, 3.315, 10.385], [3.156, 5.303, 0.382], [4.662, 2.237, 3.862], [4.192, 3.785, 8.95], [6.874, 1.255, 2.796], [9.888, 1.201, 9.655], [2.185, 9.744, 3.135], [6.341, 3.59, 6.894], [0.657, 9.266, 10.578], [2.283, 1.631, 8.925], [5.272, 7.22, 0.847], [8.05, 5.78, 5.986], [7.584, 9.498, 6.748], [7.602, 7.355, 8.048], [3.685, 9.849, 7.833], [5.33, 5.676, 5.355], [7.164, 1.393, 8.194], [1.582, 3.686, 7.768], [2.399, 5.822, 6.426], [7.681, 7.047, 0.462], [3.46, 3.379, 6.142], [7.305, 3.716, 4.285], [3.719, 2.663, 0.642], [4.698, 1.526, 7.304], [5.604, 8.832, 9.288], [9.604, 7.758, 5.886], [7.878, 9.611, 10.039], [9.566, 2.792, 3.055], [6.401, 6.178, 3.072], [1.064, 0.994, 1.313], [3.133, 7.92, 9.675], [2.7, 0.92, 5.29], [10.184, 8.327, 2.534], [1.626, 2.775, 3.469], [4.202, 7.557, 3.803], [0.733, 6.358, 10.059], [10.435, 5.687, 7.225], [3.196, 0.04, 0.571], [2.454, 7.904, 1.64], [8.14, 3.671, 9.572], [6.595, 7.927, 5.04], [0.695, 5.158, 1.975], [3.174, 4.566, 3.975], [9.675, 9.199, 8.494], [8.925, 10.596, 1.489], [4.171, 7.42, 7.31]], "Si": [[6.261, 2.004, 7.006], [5.601, 6.927, 4.213], [4.23, 8.475, 8.511], [7.357, 0.509, 1.463], [4.18, 4.042, 10.535], [1.08, 4.82, 6.749]], "Sr": [[9.394, 1.473, 5.52], [4.467, 0.005, 2.824], [5.057, 0.65, 9.734], [8.967, 5.891, 9.259]]}}, "run_times": ["melt and quench on the learned potential PET-MAD-S 1.6 (with VASP's single points, to correct its pressure), 6 runs (98 to 101 atoms): 5,222 to 5,938 s each on 4 vCPUs (AMD EPYC).", "r²SCAN+rVV10 relaxation in VASP, 6 runs (98 to 101 atoms): 198 to 329 s each on 16 vCPUs (AMD EPYC, Intel Xeon).", "r²SCAN response to a field in VASP, 4 runs (98 to 101 atoms): 835 to 1,377 s each on 16 vCPUs (AMD EPYC).", "r²SCAN+rVV10 force constants in VASP, 4 runs (98 to 101 atoms): 482 to 678 s each on 16 vCPUs (AMD EPYC).", "r²SCAN+rVV10 elastic constants in VASP, 6 runs (98 to 101 atoms): 632 to 1,698 s each on 16 vCPUs (AMD EPYC, Intel Xeon).", "HSE06 levels in VASP, 4 runs (98 to 101 atoms): 130 to 222 s each on 16 vCPUs (AMD EPYC).", "r²SCAN optical spectrum in VASP, 4 runs (98 to 101 atoms): 396 to 1,027 s each on 16 vCPUs (AMD EPYC)."]}